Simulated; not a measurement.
{"material": "amorphous SiO₂/largely crystalline HfO₂ with an oxide layer of 75% Pr and 25% Gd", "family": "dipole layers between amorphous silica and largely crystalline hafnia", "design": {"dopant": "Pr", "codopant": "Gd", "share": 25}, "added_cations_1e14_per_cm2": {"Gd": 1.81, "Pr": 5.44}, "method": "Learned potentials made this structure. NEP89 quenched the two films, and PET-MAD relaxed them, and then, with every mass set to 25 u, melted the middle of the stack at 5000 K, held it at 3200 K for 4.5 ps, cooled it to 1400 K in 9 ps and then to 100 K, and relaxed it. r²SCAN in VASP at 420 eV (PAW, Γ point, dipole correction) then relaxed it for up to 12 steps, towards 0.12 eV/Å. Atoms tagged 0 stayed where the potentials put them, and those tagged 2 moved as one body. A threshold shift is the vacuum step of a blank, which is the same stack with a layer of HfO₂, less this stack's. The learned potential is poor for open 4f shells, so it melted Y in place of Gd, and only the DFT relaxation tells the two apart. There Gd is trivalent, with its 4f electrons held in the core, so their levels are left out of the gap. The learned potential is poor for open 4f shells, so it melted La in place of Pr, and only the DFT relaxation tells the two apart. There Pr is trivalent, with its 4f electrons held in the core, so their levels are left out of the gap. Our DFT code has no PAW file of Eu, Gd or Yb with 4f in the core, so VASP calculated these cells. The undoped ones are our DFT code's.", "check_against_measurements": "This method missed its check: for six elements, differences between mean shifts were 0.32 V off, where 0.25 was allowed and predicting no change gives 0.44. That supports a large change's direction, and not its size. The other quantities are unchecked. Measured with Gd alone, in other stacks: about −0.35 V from a cap of unknown dose, though +0.11 V without the gate's silicon overlayer (Caraveo-Frescas et al., Applied Physics Letters, 2012). No measured shift was compared for Pr.", "limits": "There is no silicon channel, gate metal or fixed charge, and the layer was put at the interface by hand. The potentials have no explicit long-range electrostatics. PET-MAD's energies favour large dipoles more than r²SCAN's do, so it probably exaggerates differences between layers. The slab's free faces can set its gap. The melt's height is fixed by an assumed volume for each oxide, which the added thickness mostly repeats.", "note": "This is one small glass. Its step scatters from glass to glass by 0.6 to 1.2 V, depending on the layer, so only the mean of many is a prediction. A state's shares are of its weight inside VASP's PAW spheres, and another division would give other shares.", "caution": "Some of these results are doubtful; see the notes after them.", "zero_of_the_shifts": "The blank only adds HfO₂ to HfO₂, which should shift nothing, yet its vacuum step lies 0.26 ± 0.05 V from that of the stack with no layer, for an unknown cause. So the zero of these shifts is unsure by about that much, and those from the blank were mostly more negative than the measured ones.", "threshold_shift_of_all_cells_V": {"mean": -0.551, "standard_error": 0.065, "cells": 128, "mean_from_the_stack_with_no_layer": -0.287}, "r2SCAN": {"vacuum_step_hafnia_less_silica_eV": 0.017, "slab_gap_eV": 3.992, "highest_filled_state_shares": {"O": 0.92, "Si": 0.0, "Hf": 0.07, "Pr": 0.0, "Gd": 0.0}, "lowest_empty_state_shares": {"O": 0.51, "Si": 0.44, "Hf": 0.01, "Pr": 0.03, "Gd": 0.02}, "threshold_shift_V": -1.839, "largest_force_left_eV_per_angstrom": 0.198, "dopants": {"Gd": {"effective_coordination_number": 5.45, "oxygen_bond_angstrom": 2.281, "share_of_its_oxygens_on_Si": 0.5, "share_of_its_oxygens_on_Hf": 0.67}, "Pr": {"effective_coordination_number": 5.95, "oxygen_bond_angstrom": 2.43, "share_of_its_oxygens_on_Si": 0.33, "share_of_its_oxygens_on_Hf": 0.73}}, "Si_O_Si_bridges": 43, "oxygens_on_one_Si": 10, "O_O_bonds": 0}, "structure_from_the_learned_potentials": {"cell_angstrom": [10.5, 10.5, 29.0], "elements": "O O Si O O O O O O Si Si Si Si O O Si O Si O O O Si Si O O Si O O Si O O O O Si O Si Si O O Si O O O O O O O O Si O O O Si O O O O Si Si Si Si O Si Si O O O O O Si O O Hf O O Hf O Hf Hf O O O Hf Hf O O Hf O Hf O Hf O O O Hf O Hf O O O O O Hf O O O O O O O O O O O O O O O O Hf O O Hf Hf O O O Hf O O Hf Hf O O O Hf O O Hf Hf O Hf Hf Hf Pr Pr O O O O O Pr Pr Gd O O Pr O O O O Gd O Pr", "tags": "11001001010010001110111011101010100111100110100101100101011000010011101021212121212121112222221211111221222211121111211111121122221122221221212211111111111111111111", "positions_angstrom": [[1.889, 4.557, 11.691], [4.239, 8.522, 9.764], [0.344, 5.976, 6.069], [9.718, 9.804, 5.258], [3.026, 2.13, 8.332], [4.152, 6.838, 7.756], [7.251, 0.693, 5.142], [8.387, 3.549, 11.182], [0.529, 8.757, 7.376], [8.512, 10.147, 10.438], [0.458, 9.596, 8.748], [3.5, 6.407, 6.329], [2.975, 5.432, 10.836], [6.832, 5.11, 6.619], [0.654, 3.058, 7.801], [5.507, 4.121, 6.488], [7.12, 10.359, 9.593], [8.887, 6.245, 13.696], [8.039, 5.402, 9.229], [6.113, 8.684, 7.762], [1.355, 2.372, 10.209], [4.09, 3.142, 9.051], [7.982, 5.127, 10.899], [4.323, 5.068, 5.872], [7.904, 7.512, 14.091], [2.806, 8.445, 10.55], [10.057, 2.406, 15.552], [5.189, 3.599, 7.996], [1.434, 1.981, 8.659], [5.562, 2.706, 5.616], [6.476, 5.324, 11.51], [8.28, 10.356, 7.345], [8.156, 9.397, 11.775], [6.818, 10.139, 8.028], [4.544, 0.043, 5.226], [1.602, 2.958, 11.666], [9.969, 1.224, 14.416], [8.525, 4.973, 14.687], [9.598, 9.32, 9.56], [5.759, 1.071, 5.779], [3.595, 9.379, 7.376], [4.052, 5.825, 11.997], [4.699, 2.427, 10.367], [9.48, 6.137, 6.999], [2.868, 2.152, 12.318], [8.721, 3.647, 7.349], [3.735, 7.748, 5.367], [1.7, 9.259, 9.723], [0.486, 8.895, 5.742], [0.181, 2.791, 12.373], [8.878, 5.953, 12.015], [1.92, 6.02, 6.547], [4.563, 8.34, 8.18], [5.061, 9.8, 14.657], [1.916, 9.595, 5.298], [3.406, 4.543, 9.58], [0.292, 7.362, 5.173], [5.386, 5.117, 12.713], [4.528, 2.219, 11.969], [8.717, 0.44, 5.874], [3.476, 9.358, 5.748], [0.119, 4.393, 5.59], [10.071, 3.192, 6.585], [9.21, 2.335, 11.822], [9.642, 1.796, 5.872], [0.574, 0.648, 8.372], [2.297, 6.861, 10.524], [2.859, 8.903, 12.09], [5.081, 0.866, 12.562], [8.234, 5.179, 7.486], [9.177, 1.126, 10.764], [5.866, 0.78, 7.375], [6.608, 5.847, 22.331], [5.723, 8.103, 19.44], [4.859, 6.961, 22.04], [5.055, 2.595, 19.759], [6.607, 4.474, 23.803], [4.675, 9.833, 19.383], [1.361, 3.184, 23.431], [6.822, 5.834, 20.143], [3.11, 4.475, 23.802], [2.697, 8.549, 18.926], [8.359, 8.434, 23.427], [2.972, 7.898, 16.829], [1.362, 9.689, 21.845], [1.981, 3.521, 16.224], [8.351, 1.398, 19.564], [1.545, 1.778, 18.46], [3.108, 5.847, 22.329], [3.108, 9.724, 23.803], [10.109, 0.601, 22.327], [10.109, 4.477, 23.804], [3.109, 2.034, 23.858], [6.609, 7.284, 23.856], [1.3, 6.838, 19.453], [1.36, 4.438, 21.848], [8.469, 4.564, 19.607], [0.138, 8.48, 19.662], [3.297, 1.116, 15.755], [4.954, 4.265, 18.532], [4.59, 6.6, 17.33], [8.357, 4.439, 21.848], [8.359, 3.183, 23.431], [1.267, 4.84, 18.69], [10.109, 2.036, 23.855], [3.108, 7.283, 23.854], [4.859, 1.712, 22.041], [10.109, 7.287, 23.855], [8.492, 1.599, 17.582], [10.177, 0.61, 20.257], [0.509, 10.294, 17.339], [8.357, 9.688, 21.843], [9.929, 5.994, 20.198], [9.753, 3.064, 19.858], [4.85, 1.221, 18.302], [1.196, 7.124, 17.468], [8.358, 6.963, 22.04], [3.228, 3.02, 20.301], [7.09, 3.07, 19.71], [5.215, 0.56, 16.342], [8.612, 4.751, 17.626], [6.345, 0.669, 20.238], [8.926, 9.998, 17.007], [6.609, 0.598, 22.331], [5.958, 2.454, 15.896], [3.078, 0.268, 20.214], [10.108, 9.727, 23.797], [1.36, 8.434, 23.427], [4.859, 9.685, 21.846], [1.36, 1.715, 22.04], [4.943, 6.192, 19.323], [1.352, 3.257, 19.826], [4.86, 4.436, 21.846], [6.61, 2.034, 23.857], [6.61, 9.725, 23.802], [4.86, 8.431, 23.43], [2.662, 6.104, 15.573], [8.359, 1.715, 22.04], [3.109, 0.598, 22.332], [1.48, 1.606, 16.434], [1.359, 6.964, 22.039], [1.236, 10.165, 19.354], [10.108, 5.849, 22.332], [4.86, 3.183, 23.429], [8.283, 8.023, 19.771], [0.37, 5.255, 16.362], [10.47, 6.519, 14.103], [6.999, 10.002, 16.214], [2.533, 8.719, 15.056], [8.225, 10.013, 18.882], [8.512, 8.011, 17.215], [4.168, 4.314, 16.201], [6.64, 7.597, 16.019], [7.992, 3.25, 16.144], [1.038, 0.86, 14.277], [3.14, 6.16, 20.198], [2.128, 7.01, 13.575], [5.066, 3.512, 12.772], [8.764, 1.699, 13.293], [5.444, 5.64, 14.224], [9.191, 10.424, 14.961], [3.174, 10.467, 13.756], [4.469, 9.368, 17.341], [7.12, 10.092, 13.58]]}, "structure_after_r2SCAN": {"cell_angstrom": [10.5, 10.5, 29.0], "elements": "O O Si O O O O O O Si Si Si Si O O Si O Si O O O Si Si O O Si O O Si O O O O Si O Si Si O O Si O O O O O O O O Si O O O Si O O O O Si Si Si Si O Si Si O O O O O Si O O Hf O O Hf O Hf Hf O O O Hf Hf O O Hf O Hf O Hf O O O Hf O Hf O O O O O Hf O O O O O O O O O O O O O O O O Hf O O Hf Hf O O O Hf O O Hf Hf O O O Hf O O Hf Hf O Hf Hf Hf Pr Pr O O O O O Pr Pr Gd O O Pr O O O O Gd O Pr", "tags": "11001001010010001110111011101010100111100110100101100101011000010011101021212121212121112222221211111221222211121111211111121122221122221221212211111111111111111111", "positions_angstrom": [[1.693, 4.566, 11.565], [4.236, 8.478, 9.761], [0.344, 5.976, 6.069], [9.718, 9.804, 5.258], [3.021, 2.068, 8.219], [4.152, 6.838, 7.756], [7.251, 0.693, 5.142], [8.196, 3.504, 11.002], [0.529, 8.757, 7.376], [8.531, 10.12, 10.394], [0.458, 9.596, 8.748], [3.5, 6.407, 6.329], [2.853, 5.353, 10.705], [6.832, 5.11, 6.619], [0.654, 3.058, 7.801], [5.507, 4.121, 6.488], [7.098, 10.316, 9.596], [8.531, 6.144, 13.52], [7.942, 5.423, 9.146], [6.113, 8.684, 7.762], [1.392, 2.309, 10.174], [4.06, 3.067, 8.994], [7.819, 5.092, 10.788], [4.323, 5.068, 5.872], [7.467, 7.367, 13.798], [2.755, 8.303, 10.428], [9.778, 2.131, 15.282], [5.189, 3.599, 7.996], [1.446, 1.962, 8.623], [5.562, 2.706, 5.616], [6.314, 5.276, 11.41], [8.28, 10.356, 7.345], [8.291, 9.362, 11.736], [6.818, 10.139, 8.028], [4.544, 0.043, 5.226], [1.453, 2.952, 11.623], [9.659, 0.978, 14.118], [8.195, 4.743, 14.301], [9.586, 9.281, 9.492], [5.759, 1.071, 5.779], [3.595, 9.379, 7.376], [3.897, 5.721, 11.889], [4.596, 2.332, 10.323], [9.48, 6.137, 6.999], [2.726, 2.206, 12.33], [8.721, 3.647, 7.349], [3.735, 7.748, 5.367], [1.721, 9.251, 9.668], [0.486, 8.895, 5.742], [-0.014, 2.817, 12.241], [8.726, 5.94, 11.837], [1.92, 6.02, 6.547], [4.563, 8.34, 8.18], [4.733, 9.38, 14.377], [1.916, 9.595, 5.298], [3.301, 4.427, 9.492], [0.292, 7.362, 5.173], [5.234, 5.04, 12.622], [4.378, 2.14, 11.93], [8.717, 0.44, 5.874], [3.476, 9.358, 5.748], [0.119, 4.393, 5.59], [10.071, 3.192, 6.585], [9.037, 2.315, 11.662], [9.642, 1.796, 5.872], [0.574, 0.648, 8.372], [2.22, 6.756, 10.245], [2.706, 8.612, 11.979], [4.862, 0.729, 12.452], [8.234, 5.179, 7.486], [9.164, 1.129, 10.581], [5.866, 0.78, 7.375], [6.207, 5.479, 21.859], [5.355, 7.754, 19.027], [4.458, 6.593, 21.568], [4.658, 2.259, 19.368], [6.206, 4.106, 23.331], [4.295, 9.481, 19.0], [0.959, 2.816, 22.959], [6.444, 5.482, 19.685], [2.709, 4.107, 23.33], [2.309, 8.229, 18.488], [7.958, 8.066, 22.955], [2.563, 7.568, 16.47], [0.96, 9.321, 21.373], [1.691, 3.204, 15.868], [7.963, 1.061, 19.137], [1.164, 1.426, 18.086], [2.707, 5.479, 21.857], [2.707, 9.356, 23.331], [9.708, 0.233, 21.855], [9.708, 4.109, 23.332], [2.708, 1.666, 23.386], [6.208, 6.916, 23.384], [0.88, 6.467, 19.042], [0.959, 4.07, 21.376], [8.076, 4.196, 19.167], [-0.253, 8.117, 19.216], [2.954, 0.777, 15.491], [4.557, 3.936, 18.154], [4.192, 6.269, 16.976], [7.956, 4.071, 21.376], [7.958, 2.815, 22.959], [0.847, 4.472, 18.31], [9.708, 1.667, 23.383], [2.707, 6.915, 23.382], [4.458, 1.344, 21.569], [9.708, 6.918, 23.383], [8.103, 1.275, 17.172], [9.796, 0.267, 19.812], [0.117, 9.966, 16.949], [7.956, 9.32, 21.371], [9.506, 5.653, 19.747], [9.355, 2.716, 19.45], [4.448, 0.869, 17.938], [0.805, 6.759, 17.072], [7.957, 6.595, 21.568], [2.83, 2.684, 19.878], [6.688, 2.73, 19.266], [4.862, 0.289, 16.036], [8.315, 4.38, 17.207], [5.952, 0.313, 19.801], [8.546, 9.647, 16.641], [6.207, 0.23, 21.859], [5.526, 2.176, 15.57], [2.683, -0.087, 19.781], [9.707, 9.359, 23.325], [0.959, 8.066, 22.955], [4.457, 9.317, 21.374], [0.959, 1.347, 21.568], [4.555, 5.859, 18.938], [0.948, 2.883, 19.435], [4.459, 4.068, 21.374], [6.209, 1.666, 23.385], [6.208, 9.357, 23.33], [4.458, 8.063, 22.958], [2.326, 5.834, 15.158], [7.958, 1.346, 21.568], [2.707, 0.23, 21.86], [1.138, 1.319, 16.104], [0.957, 6.596, 21.567], [0.833, 9.796, 18.937], [9.707, 5.481, 21.86], [4.459, 2.814, 22.957], [7.893, 7.652, 19.325], [0.003, 4.874, 15.994], [10.058, 6.446, 14.049], [6.663, 9.822, 15.818], [2.093, 8.494, 14.79], [7.862, 9.692, 18.491], [7.995, 7.698, 16.853], [3.851, 4.059, 15.868], [5.998, 7.477, 15.708], [7.614, 2.942, 15.708], [0.712, 0.615, 13.9], [2.735, 5.827, 19.755], [1.638, 6.844, 13.299], [4.996, 3.419, 12.69], [8.488, 1.611, 13.052], [5.246, 5.52, 14.149], [8.849, 10.186, 14.612], [2.882, 10.228, 13.513], [4.183, 8.993, 16.952], [6.813, 9.818, 13.33]]}, "notes_on_the_results": {"known_limit": "Where our DFT code holds a lanthanide's 4f shell in the core, it uses pslibrary's PAW files with an added f projector. That projector was set by agreement with VASP, so a repeat in VASP isn't wholly independent. "}, "run_times": ["melt and quench of 2 cells with the learned potential PET-MAD, 64 runs (164 atoms): 1,934 to 5,823 s each on 4 vCPUs (AMD EPYC, Intel Xeon).", "r²SCAN relaxation in VASP, 128 runs (164 atoms): 898 to 4,539 s each on 16 vCPUs (AMD EPYC, Intel Xeon).", "HSE06 single point in VASP, 4 runs (164 atoms): 1,324 to 2,390 s each on 16 vCPUs (AMD EPYC, Intel Xeon)."]}